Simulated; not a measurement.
{"formula": "Sr2PtZn3Al4", "space_group": "P-4m2", "property": "relaxed structure and formation energy", "method": {"name": "r²SCAN", "program": "dft", "known_error": "On alloys and other crystals with few anions or none in our tests, it missed measured formation enthalpies by 0.05 eV per atom and volumes by 1.5% on average. Its competing phases and elements may have used any of our builds. Put on one zero, their energies agreed within 0.13 meV per atom in nine of ten, but about one magnetic run in fifty ended in another state."}, "notes": ["A learned potential took the relaxation's first steps, and DFT finished it. No distortion of lower symmetry was looked for, except any that an order of spins or orbitals brings, so the crystal may be unstable against one.", "The values with spin–orbit coupling rest on a further run, with no atom moved. All the others leave it out.", "The hull is built from a list of measured and predicted phases of these elements, in the same method. Most of those were relaxed by a learned potential and then loosely by DFT, which in a few left the potential's cell as it was.", "In our tests the cohesive energies of 22 transition metals missed by 0.4 eV per atom on average, and a compound carries its elements' errors in proportion.", "The states at the Fermi level are averaged over about 0.1 eV.", "A label such as Zn1 counts that element's sites, in the structure's order.", "The formation energy is relative to fcc Sr (ferromagnetic in r²SCAN, unlike the real metal; the moments lower that metal by about 8 meV per Sr atom), fcc Pt, hcp Zn and fcc Al.", "Our list of phases has no other structure of this formula, so none was compared."], "structure": {"cell": {"a": 4.327, "c": 10.893}, "sites": [["Sr", "2g", 0, 0.5, 0.2449], ["Pt", "1a", 0, 0, 0], ["Zn", "1b", 0.5, 0.5, 0], ["Zn", "2g", 0, 0.5, 0.638], ["Al", "1c", 0.5, 0.5, 0.5], ["Al", "1d", 0, 0, 0.5], ["Al", "2g", 0, 0.5, 0.8809]], "relaxed_in": "r²SCAN", "before_relaxation": {"source": "a calculated one from the Alexandria database", "space_group": "P-4m2", "cell": {"a": 4.344, "c": 10.995}, "sites": [["Sr", "2g", 0, 0.5, 0.2453], ["Pt", "1a", 0, 0, 0], ["Zn", "1b", 0.5, 0.5, 0], ["Zn", "2g", 0, 0.5, 0.6396], ["Al", "1c", 0.5, 0.5, 0.5], ["Al", "1d", 0, 0, 0.5], ["Al", "2g", 0, 0.5, 0.879]]}}, "values": {"formation_energy_eV_per_atom": -0.463, "energy_above_hull_meV_per_atom": 84, "cohesive_energy_eV_per_atom": 3.27, "band_gap_eV": 0.0, "states_at_fermi_level_per_eV_per_atom": 0.43, "unenhanced_sommerfeld_coefficient_mJ_per_K2_per_mol_of_atoms": 1.02, "density_g_per_cm3": 5.49, "volume_Å3_per_atom": 20.4, "magnetic_order": "none", "formation_energy_with_spin_orbit_eV_per_atom": -0.458, "band_gap_with_spin_orbit_eV": 0.0, "states_at_fermi_level_with_spin_orbit_per_eV_per_atom": 0.43, "dimensions_of_bonding": 3, "is_polar": false, "nearest_neighbours_Å": {"Pt–Al": 2.52, "Zn–Al": 2.52, "Sr–Zn": 3.32}, "neighbours": {"Sr": "6 Zn (4 at 3.32 and 2 at 3.43 Å), 8 Al (4 at 3.35 and 4 at 3.52 Å) and 2 Pt at 3.43 Å", "Pt": "4 Al at 2.52 Å, 4 Zn at 3.06 Å and 4 Sr at 3.43 Å [distorted cuboctahedron]", "Zn1": "4 Al at 2.52 Å, 4 Pt at 3.06 Å and 4 Sr at 3.43 Å [distorted cuboctahedron]", "Zn2": "5 Al (4 at 2.63 and 1 at 2.65 Å) and 4 Sr at 3.32 Å", "Al1 and Al2": "4 Zn at 2.63 Å, 4 Al at 3.06 Å and 4 Sr at 3.52 Å [distorted cuboctahedron]", "Al3": "2 Pt at 2.52 Å, 3 Zn (2 at 2.52 and 1 at 2.65 Å) and 4 Sr at 3.35 Å"}, "lowest_mixture_of_other_formulas": [{"formula": "SrZn2Al2", "space_group": "I4/mmm", "share_of_atoms": 0.438, "formation_energy_eV_per_atom": -0.329, "structure_is_by_analogy": true}, {"formula": "SrPtAl2", "space_group": "Cmcm", "share_of_atoms": 0.25, "formation_energy_eV_per_atom": -0.888, "structure_is_by_analogy": true}, {"formula": "Sr2Pt3Al8", "space_group": "P4_2/nmc", "share_of_atoms": 0.163, "formation_energy_eV_per_atom": -0.875, "structure_is_from": "OQMD"}, {"formula": "SrZn5", "space_group": "Pnma", "share_of_atoms": 0.15, "formation_energy_eV_per_atom": -0.26, "structure_is_from": "the Materials Project"}], "energy_above_that_mixture_meV_per_atom": 84}, "notes_on_the_results": {"notes": ["No lower state came from starting with parallel spins."]}, "run_times": {"relaxation_and_ground_state": ["The learned potential PET-MAD, first guess at the structure, which DFT may not use (10 atoms): 12 s on 4 vCPUs (AMD EPYC).", "r²SCAN single point, 5 runs (10 atoms): from 13 s (192 k-points, light settings) to 22 s (192 k-points, spin-polarised, light settings) on 4 vCPUs (AMD EPYC), summing to 93 s.", "r²SCAN relaxation, 2 runs (10 atoms, 5 steps): 10 s (196 k-points) and 14 s (432 k-points) on 16 vCPUs (AMD EPYC).", "r²SCAN single point with band energies (10 atoms, 256 k-points, bands at 121 k-points): 8 s on 16 vCPUs (AMD EPYC).", "r²SCAN single point with density of states (10 atoms, 147 k-points, 1,176-point k-mesh for the density of states): 10 s on 16 vCPUs (AMD EPYC).", "r²SCAN+SOC single point with density of states (10 atoms, 147 k-points, 1,176-point k-mesh for the density of states): 38 s on 16 vCPUs (Intel Xeon).", "Together these used 28 vCPU-minutes."]}}